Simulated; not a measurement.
{"formula": "InGaMo2O8", "space_group": "P-3m1", "property": "electric field gradients and quadrupole couplings", "method": {"name": "r²SCAN+U (U = 2.7 eV on Mo)", "program": "dft", "known_error": "In our tests on 74 crystals, none a known magnet or with a U, 83 quadrupole couplings lay typically 10% from the measured ones, but small ones can be far off, and in four salts with nearly degenerate d orbitals Fe's Mössbauer splittings were mostly 1.6 to 3 times too large."}, "notes": ["The gradients are for atoms at rest. Vzz is the tensor's principal value of largest size. A coupling is the size of eQVzz/h, for the isotope's tabulated quadrupole moment Q (Stone, IAEA, INDC(NDS)-0833, 2021). A site's number counts its element's sites in the structure's order.", "Spin–orbit coupling is left out, which can move the gradients at and beside In. In our tests it moved some heavy elements' by next to nothing, and Bi's in Bi₂Se₃ by over half.", "The remaining notes are on the crystal's structure and ground state.", "In our tests on oxides, the gap in r²SCAN with a U missed measured ones by 0.5 eV on average, and was about as often too wide as too narrow."], "structure": {"cell": {"a": 5.658, "c": 7.205}, "sites": [["In", "1a", 0, 0, 0], ["Ga", "1b", 0, 0, 0.5], ["Mo", "2d", "1/3", "2/3", 0.2634], ["O", "2d", "1/3", "2/3", 0.0245], ["O", "6i", 0.1603, 0.8397, 0.3389]], "relaxed_in": "r²SCAN+U (U = 2.7 eV on Mo)", "starting_structure": "a calculated one from the Open Quantum Materials Database"}, "values": {"sites": {"In": {"Vzz_1e21_V_per_m2": -4.68, "asymmetry": 0.0, "isotope": "115In", "quadrupole_coupling_size_MHz": 87.3, "highest_NQR_line_MHz": 14.6}, "Ga": {"Vzz_1e21_V_per_m2": -0.36, "asymmetry": 0.0, "Vzz_axis": "along c", "isotope": "69Ga", "quadrupole_coupling_size_MHz": 1.49, "highest_NQR_line_MHz": 0.747}, "Mo": {"Vzz_1e21_V_per_m2": 1.99, "asymmetry": 0.0, "isotope": "95Mo", "quadrupole_coupling_size_MHz": 1.06, "highest_NQR_line_MHz": 0.318}, "O1": {"Vzz_1e21_V_per_m2": 0.85, "asymmetry": 0.0, "isotope": "17O", "quadrupole_coupling_size_MHz": 0.526, "highest_NQR_line_MHz": 0.158}, "O2": {"Vzz_1e21_V_per_m2": 5.24, "asymmetry": 0.07, "isotope": "17O", "quadrupole_coupling_size_MHz": 3.24, "highest_NQR_line_MHz": 0.972}}}, "ground_state": {"method": "r²SCAN+U", "program": "dft", "energy_above_hull_meV_per_atom": 178, "magnetic_order": "none"}, "notes_on_the_results": {"notes": ["By Löwdin's projections, Ga's p orbital along the axis of Vzz holds 0.45 electrons, and the two across it 0.42 each on average. These counts move charge from anions to cations, so they compare only between sites with like neighbours, and to about 0.03 electron. In our tests an imbalance of under 0.2 electron followed the gradient poorly."]}, "run_times": {"this_property": ["r²SCAN+U single point with electric field gradients (12 atoms, 240 k-points): 16 s on 4 vCPUs (AMD EPYC).", "r²SCAN+U single point (12 atoms, 240 k-points): 17 s on 4 vCPUs (AMD EPYC).", "Together these used 2.2 vCPU-minutes."]}}